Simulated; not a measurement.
{"formula": "PbO", "space_group": "Aem2", "property": "effective masses", "method": {"name": "r²SCAN+rVV10 without spin–orbit coupling or phonons, as the bare bands' conductivity masses, averaged over each edge's carriers at 300 K", "program": "The DFT code and BoltzTraP2 26.3.1", "known_error": "Without spin–orbit coupling, masses in compounds of Tl, Pb, Bi, Po or At can be far off, and in our tests on two lead chalcogenides were about four times the measured ones or more."}, "notes": ["The layers lie in the bc plane.", "A carrier's mass is the harmonic mean over directions.", "The distance to the next band is the least at one k-point, among the states within 0.1 eV of the edge.", "Spin–orbit coupling on its heavy atoms can change the masses markedly.", "Coordinates of k are in the reciprocal axes of the conventional cell.", "The remaining notes are on the crystal's structure and ground state.", "The gap in r²SCAN+rVV10 is typically 20 to 30% too narrow, by our tests.", "With spin–orbit coupling a gap in r²SCAN+rVV10 is usually too narrow, so it needn't be nearer the real one than the gap without."], "caution": "The crystal's structure or ground state is in some doubt; see the notes after the results.", "values": {"electron_mass_mₑ": 0.32, "electron_masses_by_direction_mₑ": {"along b": 0.26, "along c": 0.28, "along a": 0.51}, "electron_mass_within_layers_mₑ": 0.27, "electron_density_of_states_mass_mₑ": 0.85, "effective_density_of_conduction_states_at_300_K_per_cm3": 2e+19, "conduction_bottom_at": "near k = (0.5, 0.39, 0.39)", "distance_to_the_next_conduction_band_eV": 1.09, "hole_mass_mₑ": 1.8, "hole_masses_by_direction_mₑ": {"along a": 1.2, "along b": 2.2, "along c": 2.4}, "hole_mass_within_layers_mₑ": 2.3, "hole_density_of_states_mass_mₑ": 1.8, "effective_density_of_valence_states_at_300_K_per_cm3": 6.2e+19, "valence_top_at": "Γ", "distance_to_the_next_valence_band_eV": 1.11}, "structure": {"cell": {"a": 6.057, "b": 4.871, "c": 5.07}, "sites": [["Pb", "4c", 0.229, 0.25, 0], ["O", "4c", 0.1344, 0.25, 0.444]], "relaxed_in": "r²SCAN+rVV10", "starting_structure": "a calculated one from the Open Quantum Materials Database"}, "ground_state": {"method": "r²SCAN+rVV10", "program": "dft", "energy_above_hull_meV_per_atom": 36, "magnetic_order": "none"}, "notes_on_the_results": {"notes": ["The remaining notes are on the crystal's structure and ground state.", "The crystal lies 36 meV per atom above another structure of this formula, a measured one (COD 9012701) in space group P4/nmm."]}, "run_times": {"this_property": ["r²SCAN+rVV10 single point with band energies, 6 runs (4 atoms, 128 k-points): from 6 s (bands at 1 k-point) to 12 s (bands at 320 k-points) on 4 vCPUs (AMD EPYC), summing to 58 s.", "BoltzTraP2, band interpolation and Boltzmann transport (4 atoms, 3 bands, 634 irreducible k-points): 14 s on 4 vCPUs (AMD EPYC).", "Together these used 4.8 vCPU-minutes."]}}